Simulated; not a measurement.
{"material": "amorphous Zn₄₆In₂₆Sn₁₅Ga₁₃ oxide", "nominal_atomic_percent": {"Ga": 5.54, "In": 11.09, "O": 57.36, "Sn": 6.4, "Zn": 19.62}, "how_its_cells_were_made": "The learned potential PET-MAD-S 1.6 cooled 6 melts of about 100 atoms (starting temperature 2800 to 3200 K) at 63 to 71 K/ps, with its pressure corrected to DFT's, to 45% of their starting temperature, and then to 300 K in a few ps. VASP, in r²SCAN+rVV10 without spin, then relaxed each glass's atoms and volume at 0 K. Springs kept the hot anions from pairing. So fast a quench leaves more disorder than a real glass has, and the composition may really crystallise or unmix.", "cell": "Number 2 of 6. One cell's values scatter about the glass's.", "atoms_in_the_cell": {"Ga": 6, "In": 12, "O": 59, "Sn": 6, "Zn": 20}, "structure": {"method": "A learned potential's quench, last relaxed in r²SCAN+rVV10 by our DFT code.", "cubic_cell_side_angstrom": 10.842, "positions_angstrom": {"Ga": [[6.58, 9.11, 7.96], [4.38, 0.33, 6.42], [8.54, 6.12, 8.49], [9.83, 0.9, 3.48], [9.34, 8.7, 6.32], [1.85, 2.16, 2.62]], "In": [[3.0, 4.81, 2.92], [3.65, 8.86, 9.69], [8.32, 7.65, 2.87], [3.43, 7.94, 6.54], [0.15, 5.66, 0.9], [10.15, 10.21, 0.96], [7.34, 2.09, 5.51], [2.63, 5.29, 9.7], [4.64, 3.89, 6.39], [1.36, 5.11, 6.11], [10.54, 2.62, 0.56], [6.15, 9.69, 1.46]], "O": [[6.4, 2.92, 7.11], [10.73, 10.25, 2.92], [5.27, 10.06, 10.46], [0.65, 4.0, 10.12], [4.89, 8.19, 5.04], [0.95, 0.59, 5.75], [2.05, 8.76, 3.39], [10.13, 9.11, 9.89], [3.69, 2.84, 2.28], [4.86, 8.4, 8.0], [1.26, 1.32, 1.14], [7.47, 1.99, 10.13], [8.24, 9.23, 1.1], [9.4, 4.28, 1.33], [9.77, 8.2, 4.63], [7.05, 6.68, 1.07], [2.89, 1.02, 3.79], [7.53, 9.04, 6.37], [7.58, 6.07, 4.23], [4.4, 6.79, 9.98], [8.81, 0.76, 4.98], [5.12, 5.9, 6.64], [6.5, 3.8, 1.51], [0.6, 3.22, 6.7], [8.99, 1.76, 7.72], [3.42, 4.14, 8.21], [3.68, 2.0, 6.54], [10.43, 0.86, 10.19], [9.63, 6.44, 10.02], [1.83, 6.47, 2.41], [10.28, 10.0, 7.27], [9.05, 4.69, 7.4], [3.09, 9.96, 6.06], [1.14, 5.8, 8.12], [1.99, 8.5, 8.19], [4.75, 6.02, 3.11], [5.63, 0.5, 4.97], [8.5, 3.53, 4.36], [4.53, 2.07, 9.99], [6.72, 8.85, 3.23], [10.2, 7.2, 2.17], [2.16, 9.52, 0.12], [7.57, 10.21, 9.18], [0.31, 2.2, 3.78], [1.94, 6.99, 5.43], [1.14, 3.93, 2.12], [5.66, 0.07, 7.69], [2.85, 4.09, 4.96], [5.7, 3.16, 4.41], [7.28, 7.53, 8.8], [9.15, 1.37, 1.78], [2.44, 0.55, 8.68], [9.75, 7.33, 7.49], [7.2, 4.96, 9.35], [4.38, 8.27, 1.55], [10.7, 5.46, 4.58], [3.75, 4.91, 0.72], [5.96, 0.89, 2.04], [1.47, 6.87, 10.59]], "Sn": [[5.07, 6.43, 1.08], [0.35, 7.55, 8.97], [0.6, 7.31, 3.86], [6.0, 0.83, 9.5], [9.36, 0.07, 8.75], [4.78, 1.63, 3.47]], "Zn": [[6.97, 4.36, 3.33], [10.25, 3.91, 3.36], [8.91, 5.14, 5.48], [7.75, 3.26, 8.46], [3.88, 8.01, 3.46], [8.34, 8.05, 10.43], [5.66, 6.31, 8.52], [2.15, 8.17, 1.4], [6.39, 9.54, 4.92], [1.64, 10.37, 4.3], [1.99, 2.23, 5.53], [5.87, 6.54, 4.93], [4.78, 3.22, 0.63], [1.52, 10.36, 7.31], [7.77, 4.91, 0.38], [1.85, 0.49, 10.43], [7.43, 2.06, 1.28], [10.78, 4.08, 8.33], [3.17, 2.28, 8.52], [10.25, 1.62, 6.23]]}}, "density": {"method": "The volume that VASP's r²SCAN+rVV10 gave after the learned potential's quench.", "known_error": "It was 4% from the measured density (root mean square) in 45 oxide glasses and dense films.", "g_per_cm3": 6.2}, "thermal_conductivity": {"method": "Calculated by the harmonic theory of Allen and Feldman, in r²SCAN+rVV10 without spin, by our plane-wave PAW DFT code. That relaxed the cell's atoms again at its volume, to 0.003 eV/Å, and found its force constants by perturbation theory, at 500 eV and Γ. They were interpolated to 4×4×4 wavevectors, with the long-ranged forces of the Born charges. A mode's diffusivity sums its couplings to the others by the heat flux, and we gave that sum's delta function a Gaussian's standard deviation of 0.93 meV, which is four spacings of the lower half of the modes. The modes have Bose–Einstein statistics, and the structure is frozen at every temperature. Anharmonicity, the long free paths of sound waves, any electrons' heat and a film's interfaces are left out.", "known_error": "It usually reads low, and it failed its check on films. For about 55 bulk oxide glasses at room temperature, it gave a median 0.8 of the measured value, and 0.65 to 1.1 for eight in ten. About a quarter of those were measured as diffusivities, which we multiplied by our own heat capacities. For 19 oxide and nitride films the median was 0.8 too, but that range was 0.5 to 1.6, and it predicted the changes between one laboratory's films no better than assuming none. In–Zn and In–Ga–Zn oxides read 0.45 to 0.75, and no oxide of Hf or Zr could be checked. Other temperatures are nearly unchecked, and the cold values can be much lower still, as Si₃N₄'s was at 100 K.", "at_300_k_w_per_m_k": 0.827, "along_x_y_and_z_at_300_k_w_per_m_k": [0.802, 0.849, 0.829], "by_temperature_w_per_m_k": {"100 K": 0.475, "150 K": 0.62, "200 K": 0.717, "250 K": 0.782, "300 K": 0.827, "400 K": 0.88, "500 K": 0.909, "600 K": 0.926}}, "dielectric_response": {"method": "Perturbation theory in r²SCAN+rVV10 by our DFT code, on a shifted 2×2×2 mesh, with the ions' part from the harmonic modes at Γ. One soft mode can dominate that part in a cell.", "known_error": "These weren't themselves checked against measurements. In 356 oxide cells both constants were a median 2% above those of a method in VASP, whose static constant erred by about 25% against measured oxides. That one was 1.6 to 1.8 times too high for five of nine films with much La or Zr, and only 0.4 to 0.6 of the four highest measured constants, those of Nb₂O₅, SrTa₂O₆, LaLuO₃ and a bismuth borate.", "electronic_dielectric_constant": 4.35, "static_dielectric_constant": 15.8, "mean_born_charges_e": {"Ga": 2.94, "In": 3.27, "O": -2.09, "Sn": 3.88, "Zn": 2.15}}, "run_times": ["r²SCAN+rVV10 relaxation, perturbation theory with a field and Allen–Feldman sums in our DFT code (103 atoms): 907 s on 16 vCPUs (AMD EPYC)."]}